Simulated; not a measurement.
{"conductor": "Ag (fcc)", "space_group": "Fm-3m (225)", "shape": "a free-standing (111) film", "atoms_in_the_bare_cut's_repeat": "Ag10", "nominal_thickness_nm_at_r²SCAN's_lattice": 2.37, "series": ["The (111) films of Ag (fcc)"], "about": "The ballistic conductance counts the channels that are open along the current, with the atoms at rest. It's the most that this perfect periodic structure could pass, with ideal contacts, and isn't a resistivity: a real line conducts far less once it's longer than a mean free path, and roughness can scatter its surface's states most.", "method": "Plane-wave PAW DFT in VASP, in r²SCAN, PBEsol, RPBE and PBEsol+SOC, at 450 eV, with the datasets Ag, about 15 Å of vacuum and no dipole correction. The structure is r²SCAN's, and in PBEsol and RPBE it's scaled evenly to that method's own bulk volume, without being relaxed again. PBEsol+SOC adds spin–orbit coupling to PBEsol's converged potential, without further self-consistency. The self-consistent run, which gives the work function, has a Gaussian smearing of 0.06 eV, and k-points that span 96 Å or more. In its fixed potential we took the bands and their slopes at 1086 k-points in r²SCAN, on a mesh that is 3 times as fine near the Fermi level. Our own script then continued each level linearly across its cell of that mesh, found the chemical potential at 300 K, and averaged the number of open channels over the electrons' energies. The bulk's values are calculated likewise, along the same direction. The nominal thickness is that of a layer that holds the conductor's atoms at the bulk's mean volume for an atom. The excess energy is at 0 K, over as much of the bulk crystal as its atoms make. 1 fΩ m² is 10⁻¹⁵ Ω m², and one quantum is 77.5 µS.", "structure_found_by": "It's a flat cut through the crystal. It keeps r²SCAN's bulk lattice along its plane, in the shortest repeat. PBEsol relaxed all its atoms, both as cut and from a shaken start with no symmetry. The shaken one ended no lower, to within 5 meV, so r²SCAN then relaxed the other. Longer repeats and other packings weren't searched, so it needn't be the lowest form, and a real film might reconstruct or break up. r²SCAN's relaxation has 0.1 eV of smearing, and k-points that span 40 Å or more. With those it also tried a start with parallel moments and one with mixed signs. No moment of 0.1 μB stayed that lowers the cell by 3 meV, so the final runs start with no spin.", "tests": "Our sums gave free electrons' exact conductance within 1% in one, two and three dimensions, but they can miscount at a node or a small gap, usually upwards, unless the mesh there is very fine. Several metals' bulk conductances are within about 1% of those that a second code, our DFT code, gave by another method, and CoSi's and CuAl2's within 3%. A finer mesh moved most tested bulks' by at most about 1%. In seven films, of Cu, Ru, Mo, NiAl, MoP, CoSi and NbAs, a cutoff of 600 eV, 5 Å more vacuum, denser k-points or a finer mesh for the bands moved r²SCAN's conductance by at most 1.1%, its excess energy by 0.4% and its work function by 0.03 eV (0.7%). ", "lab_check": "The conductance hasn't been checked against measurements. The work functions missed our check, on 24 clean faces of ten elements, in films of 1.5 nm or more, against Derry, Kern and Worth's recommended values (as arXiv:1902.07811 quotes them). On average r²SCAN's were 0.28 eV (5.9%) off, PBEsol's 0.20 eV (4.2%) and RPBE's 0.41 eV (8.7%), mostly too low, where our mark was 5%. Their changes between faces were 38 to 43% off, against a mark of 35%, though about 89% had the right sign.", "results": {"r²SCAN": {"ballistic_conductance_along": {"[10-1]": {"in_quanta_of_2e2_over_h_per_nm_of_width": 27.7, "per_area_of_the_cross_section_per_fOhm_m2": 0.905, "the_bulk's_per_fOhm_m2": 0.907, "over_the_bulk's": 0.998, "quanta_with_the_chemical_potential_shifted_by_eV": {"-0.2": 26.9, "-0.1": 27.3, "+0.1": 27.9, "+0.2": 28.0}, "conductivity_over_the_bulk's_if_all_states_had_one_lifetime": 0.956}, "[1-21]": {"in_quanta_of_2e2_over_h_per_nm_of_width": 26.0, "per_area_of_the_cross_section_per_fOhm_m2": 0.851, "the_bulk's_per_fOhm_m2": 0.868, "over_the_bulk's": 0.981, "quanta_with_the_chemical_potential_shifted_by_eV": {"-0.2": 25.4, "-0.1": 25.7, "+0.1": 26.2, "+0.2": 26.3}, "conductivity_over_the_bulk's_if_all_states_had_one_lifetime": 0.956}}, "density_of_states_at_the_chemical_potential_per_eV_and_atom_of_the_conductor": 0.27, "the_bulk's_density_of_states": 0.258, "work_function_eV": 4.33, "excess_energy_eV_per_atom": 0.082, "excess_energy_per_nominal_surface_J_m2": 0.9}, "PBEsol": {"lengths_scaled_by": 0.9872, "ballistic_conductance_along": {"[10-1]": {"in_quanta_of_2e2_over_h_per_nm_of_width": 27.9, "per_area_of_the_cross_section_per_fOhm_m2": 0.923, "the_bulk's_per_fOhm_m2": 0.925, "over_the_bulk's": 0.998, "quanta_with_the_chemical_potential_shifted_by_eV": {"-0.2": 27.1, "-0.1": 27.6, "+0.1": 28.1, "+0.2": 28.2}, "conductivity_over_the_bulk's_if_all_states_had_one_lifetime": 0.945}, "[1-21]": {"in_quanta_of_2e2_over_h_per_nm_of_width": 26.0, "per_area_of_the_cross_section_per_fOhm_m2": 0.861, "the_bulk's_per_fOhm_m2": 0.886, "over_the_bulk's": 0.972, "quanta_with_the_chemical_potential_shifted_by_eV": {"-0.2": 25.3, "-0.1": 25.8, "+0.1": 26.2, "+0.2": 26.3}, "conductivity_over_the_bulk's_if_all_states_had_one_lifetime": 0.945}}, "density_of_states_at_the_chemical_potential_per_eV_and_atom_of_the_conductor": 0.28, "the_bulk's_density_of_states": 0.262, "work_function_eV": 4.55, "excess_energy_eV_per_atom": 0.088, "excess_energy_per_nominal_surface_J_m2": 1.0}, "RPBE": {"lengths_scaled_by": 1.0253, "ballistic_conductance_along": {"[10-1]": {"in_quanta_of_2e2_over_h_per_nm_of_width": 27.0, "per_area_of_the_cross_section_per_fOhm_m2": 0.861, "the_bulk's_per_fOhm_m2": 0.867, "over_the_bulk's": 0.993, "quanta_with_the_chemical_potential_shifted_by_eV": {"-0.2": 26.2, "-0.1": 26.6, "+0.1": 27.2, "+0.2": 27.3}, "conductivity_over_the_bulk's_if_all_states_had_one_lifetime": 0.963}, "[1-21]": {"in_quanta_of_2e2_over_h_per_nm_of_width": 25.6, "per_area_of_the_cross_section_per_fOhm_m2": 0.815, "the_bulk's_per_fOhm_m2": 0.829, "over_the_bulk's": 0.983, "quanta_with_the_chemical_potential_shifted_by_eV": {"-0.2": 24.9, "-0.1": 25.3, "+0.1": 25.7, "+0.2": 25.8}, "conductivity_over_the_bulk's_if_all_states_had_one_lifetime": 0.963}}, "density_of_states_at_the_chemical_potential_per_eV_and_atom_of_the_conductor": 0.291, "the_bulk's_density_of_states": 0.284, "work_function_eV": 4.15, "excess_energy_eV_per_atom": 0.052, "excess_energy_per_nominal_surface_J_m2": 0.54}, "PBEsol+SOC": {"lengths_scaled_by": 0.9872, "ballistic_conductance_along": {"[10-1]": {"in_quanta_of_2e2_over_h_per_nm_of_width": 27.9, "per_area_of_the_cross_section_per_fOhm_m2": 0.923, "the_bulk's_per_fOhm_m2": 0.925, "over_the_bulk's": 0.998, "quanta_with_the_chemical_potential_shifted_by_eV": {"-0.2": 27.1, "-0.1": 27.6, "+0.1": 28.1, "+0.2": 28.2}, "conductivity_over_the_bulk's_if_all_states_had_one_lifetime": 0.945}, "[1-21]": {"in_quanta_of_2e2_over_h_per_nm_of_width": 26.0, "per_area_of_the_cross_section_per_fOhm_m2": 0.86, "the_bulk's_per_fOhm_m2": 0.885, "over_the_bulk's": 0.972, "quanta_with_the_chemical_potential_shifted_by_eV": {"-0.2": 25.3, "-0.1": 25.8, "+0.1": 26.2, "+0.2": 26.3}, "conductivity_over_the_bulk's_if_all_states_had_one_lifetime": 0.945}}, "density_of_states_at_the_chemical_potential_per_eV_and_atom_of_the_conductor": 0.28, "the_bulk's_density_of_states": 0.263}}, "agreement_on_the_conductance_per_area": {"[10-1]": {"range_across_methods_as_percent_of_their_mean": 7, "it_is": "within 3% of the bulk's in at least one method"}, "[1-21]": {"range_across_methods_as_percent_of_their_mean": 5, "it_is": "within 3% of the bulk's in at least one method"}}, "inside_the_film": {"about": "In r²SCAN. The shares of the conductance along [10-1] weigh each state by its projections on the atoms' spheres, which favour d orbitals.", "layers": 10, "spacings_of_the_top_layers_in_the_bulk_and_here_A": [[2.37, 2.358], [2.37, 2.346], [2.37, 2.355]], "percent_of_the_conductance_by_layer_from_the_top": [["Ag", 10.0], ["Ag", 9.9], ["Ag", 10.1], ["Ag", 10.0], ["Ag", 10.0], ["Ag", 10.0], ["Ag", 10.0], ["Ag", 10.1], ["Ag", 9.9], ["Ag", 10.0]]}, "structure_in_r²SCAN": {"repeat_A": [[2.9027, 0.0, 0.0], [1.4514, 2.5138, 0.0]], "currents'_directions": {"[10-1]": [1.0, 0.0, 0.0], "[1-21]": [0.0, -1.0, 0.0]}, "atoms_A": [["Ag", 0.0, 0.0, 7.544], ["Ag", 2.903, 1.676, 9.902], ["Ag", 1.451, 0.838, 12.248], ["Ag", 0.0, 0.0, 14.603], ["Ag", 2.903, 1.676, 16.973], ["Ag", 1.451, 0.838, 19.327], ["Ag", 0.0, 0.0, 21.697], ["Ag", 2.903, 1.676, 24.052], ["Ag", 1.451, 0.838, 26.398], ["Ag", 0.0, 0.0, 28.756]]}, "run_times": ["r²SCAN relaxation of a bulk crystal, in VASP (1 atoms): 16 s on 16 vCPUs (Intel Xeon).", "r²SCAN bands of a bulk crystal, in VASP (1 atoms): 154 s on 16 vCPUs (AMD EPYC).", "PBEsol relaxation of a bulk crystal, in VASP, 2 runs (1 atoms): 5 to 8 s each on 16 vCPUs (Intel Xeon).", "PBEsol bands of a bulk crystal, in VASP (1 atoms): 69 s on 16 vCPUs (AMD EPYC).", "RPBE relaxation of a bulk crystal, in VASP, 2 runs (1 atoms): 6 to 12 s each on 16 vCPUs (Intel Xeon).", "RPBE bands of a bulk crystal, in VASP (1 atoms): 113 s on 16 vCPUs (Intel Xeon).", "PBEsol bands with spin–orbit coupling of a bulk crystal, in VASP (1 atoms): 325 s on 16 vCPUs (Intel Xeon).", "PBEsol relaxation of a film, in VASP, 2 runs (10 atoms): 228 to 699 s each on 16 vCPUs (Intel Xeon).", "r²SCAN relaxation of a film, in VASP (10 atoms): 612 s on 16 vCPUs (AMD EPYC).", "r²SCAN single point of a film, in VASP, 2 runs (10 atoms): 286 to 378 s each on 16 vCPUs (AMD EPYC).", "r²SCAN bands of a film, in VASP (10 atoms): 3,521 s on 16 vCPUs (AMD EPYC).", "r²SCAN single point of a bulk crystal, in VASP (1 atoms): 225 s on 16 vCPUs (Intel Xeon).", "PBEsol bands of a film, in VASP (10 atoms): 1,678 s on 16 vCPUs (AMD EPYC).", "PBEsol single point of a bulk crystal, in VASP (1 atoms): 108 s on 16 vCPUs (AMD EPYC).", "RPBE bands of a film, in VASP (10 atoms): 2,211 s on 16 vCPUs (Intel Xeon).", "RPBE single point of a bulk crystal, in VASP (1 atoms): 124 s on 16 vCPUs (AMD EPYC).", "PBEsol bands with spin–orbit coupling of a film, in VASP (10 atoms): 7,085 s on 16 vCPUs (AMD EPYC)."]}